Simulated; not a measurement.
{"property": "core-level binding energies and their shifts (XPS)", "surface": "bare amorphous Al₂O₃", "species": "Hacac (acetylacetone (enol)), adsorbed whole. 2 of its O are each bonded to 1 Al of the surface; 1 of its C is bonded to 1 O of the surface. Within the adsorbate 1 O–H bond opened and 1 O–H bond formed.", "structure_from": "r²SCAN+rVV10 in our DFT code relaxed it, after a search with a learned potential. It's the lowest structure found in which the adsorbate stays whole, but the search also met a lower product of a reaction. In that functional it lies at -2.19 eV from the clean slab and the free adsorbate.", "series": ["Core levels after adsorption of Hacac on bare Al₂O₃, changing its form and face", "Core levels after adsorption of Hacac on amorphous Al₂O₃, changing how the surface is ended"], "slab": "The slab was cut from a glass that the learned potential PET-MAD-S 1.6 quenched from the melt, and that r²SCAN+rVV10 relaxed to zero stress. Its lower part is held, and carries three split water molecules. That potential placed the water, and annealed the slab, and r²SCAN+rVV10 then chose among several forms. Here its cell has 36 Al, 59 O, 14 H and 5 C in all, on 1.11 nm², which makes 0.90 of the added species per nm². This is one patch of 1.1 nm² of one glass, whose sites differ from each other and from other patches'.", "definition": "A binding energy is the energy that takes one electron out of that atom's core shell, with the other electrons relaxed and the nuclei held, as in the main line of an X-ray photoelectron spectrum (XPS). It counts from the clean face's vacuum level, with the substrate's own lines held where they are on the clean face, as spectra are aligned in practice. A measured spectrum counts from the sample's Fermi level, and so lies several eV lower, so it's the distances between the lines here, the substrate's included, that compare with one. A shift is this line less the other, so that a positive one is a higher binding energy. Its initial-state part is the change in the depth of the shell's Kohn–Sham level without a hole, and its final-state part is the rest, which is negative where the hole is better screened. Satellites, multiplets and vibrations are left out.", "method": "Plane-wave PAW DFT in VASP 6.6.1, in r²SCAN, HSE06 and PBEsol, all on that one structure, with a cutoff of 450 eV, real-space projectors, Gaussian smearing of 0.05 eV, the Γ point, and the Coulomb kernel cut off across the vacuum. The PAW files are Al_GW, O, H and C. Each energy is the difference of two self-consistent total energies, with and without the hole (ΔSCF). The hole is spherical and has no spin, and the rest of the core is frozen. The runs have no spin. The electron leaves the slab. Our own classical correction turns the thin slab, with a hole in every cell, into a thick solid with one hole. It treats the hole as a charge in a layered dielectric (after Komsa and Pasquarello, Phys. Rev. Lett. 110, 095505, 2013), whose permittivity is the slab's own answer to a field in r²SCAN. With a hole the bands' fillings are held, with few or no empty bands, so VASP's warnings of too few bands and of their order are expected. The energy is minimised until a step gains under 3 meV, or for at most 16 steps (twice, if those still gain over 30), in PBEsol from the ground state's orbitals, and then in each other functional from the last one's. That aims at the state which grows out of the ground state, though where the hole pulls an empty level down, electrons can drift into it. Charges are Bader's, from critic2, and count the hole's own. They're only a rough guide to a shift, since a hole makes its atom's basin swell, and the border between two atoms of one element moves easily. So a species' gain of Bader electrons overstates what the hole draws from the slab, most of all where its atom is bonded to the surface. A bond here is a distance within about 0.4 Å of the sum of two covalent radii.", "scale": "The calculation gives only differences, so each functional is made to match one measured line of each element, which no shift depends on: O 1s at 539.9 eV in H2O gas (as given by Ozaki et al., 2016); C 1s at 290.84 eV in CH4 gas (as given by Wang and Chong, 2025); Al 2p3/2 at 72.7 eV from the Fermi level in aluminium (as given by Preobrajenski et al., 2021), with HSE06 made to match r²SCAN on AlCl3 gas instead. ", "known_errors": "Our lab check was on OH, water and small molecules on oxides, half of them on TiO₂. r²SCAN missed 14 measured shifts between two lines of one element in one sample by 0.30 eV on average, or 11% of their mean size (HSE06 by 0.31 eV and PBEsol by 0.29 eV), and by 1.1 at most, and had the right sign in 14 of the 14 of 0.2 eV or more. It missed 4 distances between lines of unlike elements by 0.34 eV on average, or 0.16% (HSE06 by 0.26 eV and PBEsol by 0.53 eV), and by 0.5 at most. That met our own marks. The scale of Al is set in a metallic crystal, and carries over to other materials less well. On such scales r²SCAN's binding energies of gases were off from measurements by -0.1 to +0.1 eV for Sn, -1.2 to -0.3 eV for Ti, -1.1 to -0.3 eV for Cr, +0.3 to +0.4 eV for Fe and +0.2 to +0.9 eV for Co (at most 0.3%), and no other element was tested. A distance between such a line and another element's has that error too, and shifts between like compounds should be surer. On the molecules by which we chose the PAW files, r²SCAN's shifts differed on average from those of all-electron PySCF, whose whole core relaxes, by 0.03 eV for O (2%; 8 molecules; 0.05 eV in the final-state part alone), 0.05 eV for C (1%; 10 molecules; 0.03 eV in the final-state part alone) and 0.15 eV for Al (6%; 6 molecules; 0.09 eV in the final-state part alone). In tests on a few insulators and semiconductors, a line moved by 0.03 eV on average and 0.16 at most with the holes twice as far apart, at the same coverage (21 holes, in PBEsol); by 0.03 eV on average and 0.10 at most with a thicker slab (9 holes, in PBEsol); by 0.01 eV on average and 0.08 at most with a finer k-mesh (15 holes, in PBEsol); by 0.03 eV on average and 0.13 at most with a cutoff of 600 eV and exact projectors (9 holes, in r²SCAN). Between our thin slabs of one compound, the distance of the substrate's own lines from each other varies by up to about 0.4 eV (0.7 in SrTiO₃). No shift of a surface species from a free molecule was checked against measurements, and such a one also has the error of the face's vacuum level. The lines are for this coverage, and include the field of the species in the other cells. In three PBEsol tests outside metals, a quarter of the coverage moved a line by 0.14 to 0.37 eV, or 14 to 27% of the species' change to the vacuum level. A line also depends on its structure: bonds 0.02 Å shorter moved one molecule's Hf 4f by 0.22 eV.", "substrate": {"about": "Its own lines are of a hole on one atom near the clean slab's middle, which is only 4 Å under its outermost atoms, moved by their initial-state shifts to the mean of that element's atoms there.", "binding_energy_eV": {"Al 2p3/2": {"r²SCAN": 80.01, "HSE06": 79.96, "PBEsol": 79.77}, "O 1s": {"r²SCAN": 536.87, "HSE06": 536.83, "PBEsol": 536.89}}, "standard_deviation_of_those_atoms'_levels_in_r²SCAN_eV": {"Al": 0.31, "O": 0.49}, "electronic_permittivity_in_the_slab's_middle_in_r²SCAN": 2.8, "change_of_the_vacuum_level_from_the_clean_face's_in_r²SCAN_eV": -0.88}, "lines": [{"line": "O 1s", "atom": "O1", "which_is": "O in Hacac, bonded to H and C, and to Al of the surface", "atoms_like_it_with_itself": 1, "bond_lengths_ang": {"H": [0.97], "C": [1.5], "surface Al": [2.01]}, "height_over_the_clean_face's_outermost_heavy_atom_ang": 1.0, "binding_energy_eV": {"r²SCAN": 539.27, "HSE06": 539.32, "PBEsol": 539.26}, "shifts": [{"from": "the substrate's own line", "eV": {"r²SCAN": 2.4, "HSE06": 2.49, "PBEsol": 2.37}, "initial-state_part_in_r²SCAN_eV": 1.98, "final-state_part_in_r²SCAN_eV": 0.42}, {"from": "free Hacac's O bonded to H and C", "eV": {"r²SCAN": 0.59, "HSE06": 0.65, "PBEsol": 0.54}, "initial-state_part_in_r²SCAN_eV": 1.4, "final-state_part_in_r²SCAN_eV": -0.81}], "in_r²SCAN": {"bader_charge_without_and_with_the_hole_e": [-1.22, null], "species'_gain_of_bader_electrons_with_the_hole": 0.15, "correction_for_the_hole's_images_already_included_eV": 3.04}}, {"line": "C 1s", "atom": "C2", "which_is": "C in Hacac, bonded to 2 C and O, and to O of the surface", "atoms_like_it_with_itself": 1, "bond_lengths_ang": {"C": [1.49, 1.51], "O": [1.5], "surface O": [1.43]}, "height_over_the_clean_face's_outermost_heavy_atom_ang": 1.3, "binding_energy_eV": {"r²SCAN": 294.2, "HSE06": 294.38, "PBEsol": 294.14}, "shifts": [{"from": "free Hacac's C bonded to O and 2 C (the one at 292.87 eV in r²SCAN, 1.31, 1.38 and 1.49 Å from its heavy neighbours)", "eV": {"r²SCAN": 1.33, "HSE06": 1.37, "PBEsol": 1.28}, "initial-state_part_in_r²SCAN_eV": 1.98, "final-state_part_in_r²SCAN_eV": -0.65}], "in_r²SCAN": {"bader_charge_without_and_with_the_hole_e": [0.89, -0.16], "species'_gain_of_bader_electrons_with_the_hole": 0.57, "correction_for_the_hole's_images_already_included_eV": 3.06}}, {"line": "O 1s", "atom": "O3", "which_is": "O in Hacac, bonded to C, and to Al of the surface", "atoms_like_it_with_itself": 1, "bond_lengths_ang": {"C": [1.32], "surface Al": [1.75]}, "height_over_the_clean_face's_outermost_heavy_atom_ang": 1.5, "binding_energy_eV": {"r²SCAN": 537.42, "HSE06": 537.37, "PBEsol": 537.45}, "shifts": [{"from": "the substrate's own line", "eV": {"r²SCAN": 0.55, "HSE06": 0.55, "PBEsol": 0.56}, "initial-state_part_in_r²SCAN_eV": 0.2, "final-state_part_in_r²SCAN_eV": 0.35}, {"from": "free Hacac's O bonded to C", "eV": {"r²SCAN": 0.21, "HSE06": 0.19, "PBEsol": 0.12}, "initial-state_part_in_r²SCAN_eV": 0.68, "final-state_part_in_r²SCAN_eV": -0.47}], "in_r²SCAN": {"bader_charge_without_and_with_the_hole_e": [-1.38, -0.78], "species'_gain_of_bader_electrons_with_the_hole": 0.11, "correction_for_the_hole's_images_already_included_eV": 3.11}}, {"line": "C 1s", "atom": "C4", "which_is": "C in Hacac, bonded to O and 2 C", "atoms_like_it_with_itself": 1, "bond_lengths_ang": {"O": [1.32], "C": [1.35, 1.49]}, "height_over_the_clean_face's_outermost_heavy_atom_ang": 2.5, "binding_energy_eV": {"r²SCAN": 292.25, "HSE06": 292.38, "PBEsol": 292.2}, "shifts": [{"from": "free Hacac's C bonded to O and 2 C (the one at 292.87 eV in r²SCAN, 1.25, 1.43 and 1.50 Å from its heavy neighbours)", "eV": {"r²SCAN": -0.62, "HSE06": -0.7, "PBEsol": -0.64}, "initial-state_part_in_r²SCAN_eV": 0.3, "final-state_part_in_r²SCAN_eV": -0.92}], "in_r²SCAN": {"bader_charge_without_and_with_the_hole_e": [0.58, -0.52], "species'_gain_of_bader_electrons_with_the_hole": 0.13, "correction_for_the_hole's_images_already_included_eV": 3.19}}, {"line": "C 1s", "atom": "C5", "which_is": "C in Hacac, bonded to 3 H and C", "atoms_like_it_with_itself": 2, "bond_lengths_ang": {"H": [1.09, 1.09, 1.09], "C": [1.49]}, "height_over_the_clean_face's_outermost_heavy_atom_ang": 3.7, "binding_energy_eV": {"r²SCAN": 290.85, "HSE06": 290.89, "PBEsol": 290.8}, "shifts": [{"from": "free Hacac's C bonded to 3 H and C (the one at 290.88 eV in r²SCAN, 1.50 Å from its heavy neighbour)", "eV": {"r²SCAN": -0.03, "HSE06": -0.05, "PBEsol": -0.09}, "initial-state_part_in_r²SCAN_eV": 0.54, "final-state_part_in_r²SCAN_eV": -0.57}], "in_r²SCAN": {"bader_charge_without_and_with_the_hole_e": [0.05, -1.09], "species'_gain_of_bader_electrons_with_the_hole": 0.1, "range_of_the_like_atoms'_initial-state_shifts_from_this_one_eV": [0.0, 0.06], "correction_for_the_hole's_images_already_included_eV": 3.35}}, {"line": "C 1s", "atom": "C6", "which_is": "C in Hacac, bonded to H and 2 C", "atoms_like_it_with_itself": 1, "bond_lengths_ang": {"H": [1.08], "C": [1.35, 1.49]}, "height_over_the_clean_face's_outermost_heavy_atom_ang": 2.5, "binding_energy_eV": {"r²SCAN": 289.75, "HSE06": 289.8, "PBEsol": 289.81}, "shifts": [{"from": "free Hacac's C bonded to H and 2 C", "eV": {"r²SCAN": -0.39, "HSE06": -0.36, "PBEsol": -0.43}, "initial-state_part_in_r²SCAN_eV": 0.5, "final-state_part_in_r²SCAN_eV": -0.89}], "in_r²SCAN": {"bader_charge_without_and_with_the_hole_e": [0.02, -1.27], "species'_gain_of_bader_electrons_with_the_hole": 0.14, "correction_for_the_hole's_images_already_included_eV": 3.19}}, {"line": "O 1s", "atom": "O7", "which_is": "surface O bonded to 2 Al, and to C of the species", "atoms_like_it_with_itself": 1, "bond_lengths_ang": {"Al": [1.79, 2.0], "species C": [1.43]}, "height_over_the_clean_face's_outermost_heavy_atom_ang": 0.1, "binding_energy_eV": {"r²SCAN": 538.13, "HSE06": 538.14, "PBEsol": 538.18}, "shifts": [{"from": "the substrate's own line", "eV": {"r²SCAN": 1.26, "HSE06": 1.32, "PBEsol": 1.29}, "initial-state_part_in_r²SCAN_eV": 1.02, "final-state_part_in_r²SCAN_eV": 0.24}], "in_r²SCAN": {"bader_charge_without_and_with_the_hole_e": [-1.41, -0.81], "correction_for_the_hole's_images_already_included_eV": 2.96}}, {"line": "Al 2p3/2", "atom": "Al8", "which_is": "surface Al bonded to 3 O, and to O of the species", "atoms_like_it_with_itself": 1, "bond_lengths_ang": {"O": [1.69, 1.78, 1.79], "species O": [1.75]}, "height_over_the_clean_face's_outermost_heavy_atom_ang": -0.1, "binding_energy_eV": {"r²SCAN": 79.57, "HSE06": 79.54, "PBEsol": 79.4}, "shifts": [{"from": "the substrate's own line", "eV": {"r²SCAN": -0.44, "HSE06": -0.43, "PBEsol": -0.37}, "initial-state_part_in_r²SCAN_eV": -0.72, "final-state_part_in_r²SCAN_eV": 0.28}], "in_r²SCAN": {"bader_charge_without_and_with_the_hole_e": [2.48, 2.98], "correction_for_the_hole's_images_already_included_eV": 2.89}}, {"line": "Al 2p3/2", "atom": "Al9", "which_is": "surface Al bonded to 5 O, and to O of the species", "atoms_like_it_with_itself": 1, "bond_lengths_ang": {"O": [1.8, 1.86, 1.87, 1.91, 2.0], "species O": [2.01]}, "height_over_the_clean_face's_outermost_heavy_atom_ang": -0.9, "binding_energy_eV": {"r²SCAN": 80.24, "HSE06": 80.2, "PBEsol": 79.97}, "shifts": [{"from": "the substrate's own line", "eV": {"r²SCAN": 0.23, "HSE06": 0.24, "PBEsol": 0.2}, "initial-state_part_in_r²SCAN_eV": 0.12, "final-state_part_in_r²SCAN_eV": 0.11}], "in_r²SCAN": {"bader_charge_without_and_with_the_hole_e": [2.52, 2.99], "correction_for_the_hole's_images_already_included_eV": 2.78}}], "agreement_of_the_functionals": {"shifts_whose_sign_they_agree_on": 10, "shifts_whose_sign_they_disagree_on": 0, "other_shifts_within_0.1_eV_of_zero_in_one_or_more": 1, "their_mean_span": "0.07 eV, or 10% of the shifts' mean size"}, "clean_face's_top_atoms'_binding_energies_in_r²SCAN_eV": ["O bonded to 3 Al, 0.7 Å deep: 536.45", "O bonded to 3 Al, 1.3 Å deep: 537.56", "Al bonded to 4 O, 1.8 Å deep: 80.06", "O bonded to 2 Al, 1.2 Å deep: 535.84", "O bonded to 2 Al, 0.9 Å deep: 536.95", "Al bonded to 5 O, 0.9 Å deep: 79.80", "Al bonded to 5 O, 2.2 Å deep: 80.39", "Al bonded to 3 O, 0.5 Å deep: 79.98"], "structure": {"about": "In Å, with z along the outward normal. The atoms with lines are numbered, and the rest of the species and the slab's nearest atoms follow.", "cell_ang": [[10.363, 0.0, 0.0], [-0.074, 10.699, 0.0], [0.0, 0.0, 25.0]], "atoms": ["O1 0.00 0.00 0.00", "C2 1.07 1.00 0.30", "O3 4.03 0.54 0.47", "C4 3.21 0.30 1.48", "C5 3.90 -0.21 2.70", "C6 1.87 0.49 1.45", "O7 1.74 1.05 -0.95", "Al8 3.52 1.04 -1.13", "Al9 0.49 -0.16 -1.95", "C 0.37 2.31 0.58", "H -0.17 2.26 1.53", "H -0.33 2.55 -0.22", "H 1.12 3.10 0.65", "H 1.31 0.34 2.36", "H 4.66 0.52 3.01", "H 3.21 -0.39 3.52", "H 4.44 -1.13 2.46", "H 0.27 -0.82 0.44", "O 4.35 2.37 -1.76", "O 3.94 -0.24 -2.29", "O 1.56 -1.58 -1.68", "O 1.38 0.04 -3.57", "O -0.68 1.26 -2.28", "O -1.09 -1.19 -2.26", "Al -2.03 0.25 -2.77", "Al 2.75 -1.15 -3.22", "O -0.86 4.03 -2.55", "Al 5.62 -0.44 -2.74", "Al -0.22 2.52 -3.33", "Al 5.91 2.57 -2.41", "Al 1.59 -3.18 -2.26", "Al -1.22 -2.56 -3.33", "O 1.41 3.25 -3.34", "O 0.46 -3.00 -3.73", "O -3.62 0.90 -2.24", "O -1.94 0.14 -4.49", "O 3.32 1.52 -4.65"]}, "run_times": ["the ground state of a slab in VASP, in PBEsol and then r²SCAN and then HSE06, with its answer to a field (114 atoms): 739 s on 16 vCPUs (AMD EPYC).", "a core hole of a slab in VASP, in PBEsol and then r²SCAN and then HSE06, 9 runs (114 atoms): 388 to 718 s each on 16 vCPUs (AMD EPYC, Intel Xeon)."]}